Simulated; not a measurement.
{"formula": "LaRuGe3", "space_group": "I4mm", "property": "phonon-limited electrical resistivity", "method": {"name": "Harmonic phonons and their coupling to the electrons by linear response in r²SCAN, without spin–orbit coupling, and then the Boltzmann equation, whose result our own script scales to the converged plasma energy", "program": "dft", "known_error": "In our tests it gave 0.35 to 1.6 times the measured resistivities of 37 compounds, and typically 0.85 times."}, "notes": ["The mesh of phonons stands for a supercell 13 Å wide. The electrons' smearing of 0.4 eV, with which the phonons were calculated, can hide a weak charge-density wave. For the sums over the Fermi surface, the phonons and their coupling were interpolated onto a much denser mesh.", "The resistivity that is given without an axis is the inverse of the conductivity's mean over directions, the mean free path is a mean too, and the plasma energy a root mean square.", "In our tests on 20 superconductors, λ in r²SCAN was typically 1.5 times the value inferred from experiment."], "caution": "Some of these results are doubtful; see the notes after them.", "structure": {"cell": {"a": 4.432, "c": 10.152}, "sites": [["La", "2a", 0, 0, 0], ["Ru", "2a", 0, 0, 0.3395], ["Ge", "2a", 0, 0, 0.5732], ["Ge", "4b", 0, 0.5, 0.2393]], "relaxed_in": "r²SCAN", "starting_structure": "a calculated one from the Materials Project"}, "values": {"resistivity_300K_microohm_cm": 28, "resistivity_by_axis_300K_microohm_cm": {"a": 34, "c": 20}, "resistivity_rise_300K_percent_per_K": 0.36, "resistivity_77K_microohm_cm": 4.6, "resistivity_of_8nm_wire_along_best_of_three_axes_300K_microohm_cm": 32, "current_weighted_mean_free_path_300K_nm": 7.2, "drude_lifetime_300K_fs": 11, "electronic_thermal_conductivity_by_wiedemann_franz_300K_W_per_m_K": 27, "plasma_energy_eV": 4.0, "plasma_energy_by_axis_eV": {"a": 3.5, "c": 4.8}, "root_mean_square_fermi_speed_1e6_m_per_s": 0.55, "states_of_both_spins_at_fermi_level_per_eV_per_atom": 0.39, "electron_phonon_coupling_lambda": 0.37, "transport_electron_phonon_coupling": 0.38, "phonon_energy_below_which_half_of_the_transport_coupling_lies_meV": 15, "phonon_energy_below_which_half_of_the_resistivity_at_77K_lies_meV": 14}, "ground_state": {"method": "r²SCAN", "program": "dft", "energy_above_hull_meV_per_atom": 0, "magnetic_order": "none"}, "notes_on_the_results": {"notes": ["In μΩ cm, the resistivity is 1207 times the transport coupling, λ_tr, over the square of the plasma energy in eV, times 0.96 for how fully 300 K excites the phonons, and times 0.99 for the rest: the current favours the states that scatter least, and the bands change within kT of the Fermi level. The rise with temperature and the value at 77 K are by Ziman's formula, which at 77 K lay 10 to 80% above the full Boltzmann equation in our tests.", "The wire is a square one along c, the best of three directions at right angles, whose walls scatter every electron diffusely. Wires in other directions may differ: in our two tests on cubic metals, they gave up to 7% more in NiAl, and about twice as much in ReO₃.", "The mean free path isn't scaled to the converged plasma energy, and its convergence with the mesh for the Fermi surface wasn't checked. With an eighth of the points on the mesh for the Fermi surface, the resistivity comes out within 1%, and the wire's differs by under 1%. The full mesh's density of states is within 3% of the converged one. The phonons' own mesh wasn't refined. At q = (0.5, 0, 0.5) in the reciprocal axes of the cell that is given, where a distortion would double the primitive cell, the phonons are merely interpolated, so an instability there could be missed.", "The remaining notes are on the crystal's structure and ground state.", "Learned potentials relaxed some other structures of this formula and put them higher, and DFT didn't calculate them, so one may still be lower."]}, "run_times": {"this_property": ["r²SCAN single point, 2 runs (5 atoms): 7 s (5×5×5 k-mesh) and 13 s (864 k-points) on 4 vCPUs (Intel Xeon).", "r²SCAN relaxation (5 atoms, 400 k-points, 2 steps): 11 s on 4 vCPUs (Intel Xeon).", "r²SCAN DFPT electron–phonon coupling with its ground state, Boltzmann resistivity and Eliashberg equations (5 atoms, 432 k-points, 16-point q-mesh, 8,192-point fine k- and q-mesh): 33 min on 16 vCPUs (AMD EPYC).", "Together these used 8.9 vCPU-hours."]}}